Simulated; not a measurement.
{"formula": "Y3CuAl5", "space_group": "P-62m", "property": "relaxed structure and formation energy", "method": {"name": "r²SCAN", "program": "dft", "known_error": "On alloys and other crystals with few anions or none in our tests, it missed measured formation enthalpies by 0.05 eV per atom and volumes by 1.5% on average. Its competing phases and elements may have used any of our builds. Put on one zero, their energies agreed within 0.13 meV per atom in nine of ten, but about one magnetic run in fifty ended in another state."}, "notes": ["A learned potential took the relaxation's first steps, and DFT finished it. No distortion of lower symmetry was looked for, except any that an order of spins or orbitals brings, so the crystal may be unstable against one.", "The hull is built from a list of measured and predicted phases of these elements, in the same method. Most of those were relaxed by a learned potential and then loosely by DFT, which in a few left the potential's cell as it was.", "In our tests the cohesive energies of 22 transition metals missed by 0.4 eV per atom on average, and a compound carries its elements' errors in proportion.", "The states at the Fermi level are averaged over about 0.1 eV.", "A label such as Al1 counts that element's sites, in the structure's order.", "The formation energy is relative to hcp Y (ferromagnetic in r²SCAN, unlike the real metal; the moments lower that metal by about 40 meV per Y atom), fcc Cu and fcc Al.", "Our list of phases has no other structure of this formula, so none was compared."], "structure": {"cell": {"a": 6.989, "c": 4.315}, "sites": [["Y", "3f", 0.4086, 0, 0], ["Cu", "1a", 0, 0, 0], ["Al", "2d", "1/3", "2/3", 0.5], ["Al", "3g", 0.7662, 0, 0.5]], "relaxed_in": "r²SCAN", "before_relaxation": {"source": "a calculated one from the Alexandria database", "space_group": "P-62m", "cell": {"a": 6.997, "c": 4.346}, "sites": [["Y", "3f", 0.4106, 0, 0], ["Cu", "1a", 0, 0, 0], ["Al", "2d", "1/3", "2/3", 0.5], ["Al", "3g", 0.7649, 0, 0.5]]}}, "values": {"formation_energy_eV_per_atom": -0.535, "energy_above_hull_meV_per_atom": 13, "cohesive_energy_eV_per_atom": 4.34, "band_gap_eV": 0.0, "states_at_fermi_level_per_eV_per_atom": 0.47, "unenhanced_sommerfeld_coefficient_mJ_per_K2_per_mol_of_atoms": 1.11, "density_g_per_cm3": 4.23, "volume_Å3_per_atom": 20.29, "magnetic_order": "none", "dimensions_of_bonding": 3, "is_polar": false, "nearest_neighbours_Å": {"Cu–Al": 2.71, "Al–Al": 2.74, "Y–Cu": 2.86}, "neighbours": {"Y": "1 Cu at 2.86 Å, 10 Al (4 at 3.02, 4 at 3.29 and 2 at 3.30 Å) and 4 Y at 3.67 Å", "Cu": "6 Al at 2.71 Å and 3 Y at 2.86 Å", "Al1": "3 Al at 2.74 Å and 6 Y at 3.02 Å", "Al2": "2 Cu at 2.71 Å, 4 Al (2 at 2.74 and 2 at 2.83 Å) and 6 Y (4 at 3.29 and 2 at 3.30 Å)"}, "lowest_mixture_of_other_formulas": [{"formula": "YAl2", "space_group": "Fd-3m", "share_of_atoms": 0.667, "formation_energy_eV_per_atom": -0.581, "structure_is_from": "the Materials Project"}, {"formula": "YCuAl", "space_group": "P-62m", "share_of_atoms": 0.333, "formation_energy_eV_per_atom": -0.483, "structure_is_from": "the Materials Project"}], "energy_above_that_mixture_meV_per_atom": 13}, "notes_on_the_results": {"notes": ["The relaxed crystal is itself among the listed phases, one from Alexandria.", "No lower state came from starting with parallel spins."]}, "run_times": {"relaxation_and_ground_state": ["The learned potential PET-MAD, first guess at the structure, which DFT may not use (9 atoms): 16 s on 4 vCPUs (AMD EPYC).", "r²SCAN single point, 5 runs (9 atoms): from 7 s (200 k-points, light settings) to 16 s (200 k-points, spin-polarised, light settings) on 4 vCPUs (AMD EPYC), summing to 66 s.", "r²SCAN relaxation (9 atoms, 243 k-points, 4 steps): 16 s on 4 vCPUs (AMD EPYC).", "r²SCAN relaxation (9 atoms, 588 k-points, 4 steps): 10 s on 16 vCPUs (AMD EPYC).", "r²SCAN single point with band energies (9 atoms, 324 k-points, bands at 130 k-points): 8 s on 16 vCPUs (AMD EPYC).", "Together these used 11 vCPU-minutes."]}}